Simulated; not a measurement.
{"formula": "Be2(BO3)(OH)", "space_group": "Pbca", "property": "relaxed structure and ground state", "method": {"name": "r²SCAN", "program": "dft", "in_general": "The crystal is relaxed with density functional theory in a plane-wave PAW code, using r²SCAN, a meta-GGA functional, with spin. DFT starts from a learned potential's guess (PET-MAD or PET-OMat) where that lies near the starting structure, and from the starting structure too where the guess goes far. A few collinear magnetic orders are tried wherever a moment survives, and the relaxation keeps the starting symmetry unless such an order lowers it. All this is at 0 K, for perfectly ordered crystals, without zero-point energy, spin–orbit coupling, a Hubbard U or long-range dispersion forces."}, "values": {"volume_Å3_per_atom": 8.19, "density_g_per_cm3": 2.38, "formation_energy_eV_per_atom": -2.535, "cohesive_energy_eV_per_atom": 5.97, "band_gap_eV": 6.54, "least_direct_gap_eV": 6.54, "magnetic_order": "none"}, "structure": {"cell": {"a": 4.426, "b": 9.762, "c": 12.139}, "sites": [["Be", "8c", 0.2227, 0.2365, 0.068], ["Be", "8c", 0.24, 0.0015, 0.1889], ["H", "8c", 0.0396, 0.186, 0.7237], ["B", "8c", 0.2267, 0.1057, 0.3933], ["O", "8c", 0.0825, 0.6, 0.1026], ["O", "8c", 0.1173, 0.687, 0.4658], ["O", "8c", 0.1187, 0.5368, 0.3125], ["O", "8c", 0.2051, 0.1618, 0.6746]], "relaxed_in": "r²SCAN", "starting_structure": "a calculated one from the Materials Project", "before_relaxation": {"space_group": "Pbca", "cell": {"a": 4.431, "b": 9.731, "c": 12.124}, "sites": [["Be", "8c", 0.222, 0.2354, 0.068], ["Be", "8c", 0.2397, 0.0004, 0.1893], ["H", "8c", 0.0369, 0.1876, 0.7247], ["B", "8c", 0.2262, 0.1046, 0.3938], ["O", "8c", 0.0829, 0.5985, 0.1021], ["O", "8c", 0.118, 0.6865, 0.4662], ["O", "8c", 0.1188, 0.5357, 0.3127], ["O", "8c", 0.2042, 0.1638, 0.6757]]}}, "notes_on_the_results": {"notes": ["Relaxed Be₂(BO₃)(OH): space group Pbca, 64 atoms in the primitive cell, 8.19 Å³ per atom, 2.38 g/cm³", "Neighbours: Be1 and Be2 have 4 O at 1.61 to 1.66 Å [BeO₄ tetrahedron, angles 104 to 116°]. H has 1 O at 0.97 Å, and faces 1 O at 1.94 Å (O–H···O 159°). B has 3 O at 1.37 Å. O1, O2 and O3 have 1 B at 1.37 Å and 2 Be at 1.61 to 1.66 Å. O4 has 1 H at 0.97 Å and 2 Be at 1.62 and 1.63 Å (Be–O–Be 133°). The shortest Be–Be distance is 2.66 Å.", "Formation energy: −2.535 eV per atom, from hcp Be (space group P6_3/mmc), H₂ molecules, α-rhombohedral B (space group R-3m) and O₂ molecules.", "Magnetism: no moments survive from a start with parallel spins.", "Band gap (r²SCAN): 6.54 eV, direct, at Γ."]}, "run_times": {"this_calculation": ["The learned potential PET-MAD, first guess at the structure, which DFT may not use (64 atoms): 17 s on 4 vCPUs (AMD EPYC).", "r²SCAN single point, 2 runs (64 atoms): 24 s (84 k-points) and 46 s (20 k-points, spin-polarised) on 16 vCPUs.", "r²SCAN relaxation (64 atoms, 20 k-points, 6 steps): 9 s on 16 vCPUs (AMD EPYC).", "r²SCAN single point with band energies, 2 runs (64 atoms, 20 k-points): 6 s (bands at 4 k-points) and 13 s (bands at 54 k-points) on 16 vCPUs (AMD EPYC).", "Together these used 27 vCPU-minutes."]}}